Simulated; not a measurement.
{"formula": "Ti6Rh2N", "space_group": "P2_1/c", "property": "optical response and colour of a metal", "method": {"name": "r²SCAN", "program": "dft", "known_error": "In our tests on 21 metals, its reflectance near 633 nm missed the measured one by 4 percentage points in the median, but by 19 to 28 in copper, TiN and AuAl₂, and in an earlier test by 38 in VN."}, "notes": ["The spectrum is that of independent particles, without local fields or spin–orbit coupling. The free electrons' damping isn't calculated, but taken as 0.1 eV. The transitions between bands are smeared by 0.1 eV, and their lifetimes, which would smooth peaks and dips, are left out.", "A reflectance is a flat surface's at normal incidence, and the colour is that of its mirror reflection in daylight. They and ε are means over polarisations. The film is free-standing and has that mean ε, and the sunlight is AM1.5G. The sphere is far smaller than the wavelength, and a value for a range is a mean over photon energy. The dip is the lowest clear local minimum from 390 to 750 nm, and its place is only rough.", "The lowest plasmon is taken as the first energy at which ε₁ rises through zero with an ε₂ under 2, or under 5 if that zero is sharp. The strongest peak of energy loss can lie far higher. Over 8 eV ε₁ often grazes zero, so the plasmon can be many eV wide, and another zero could have counted. Its energy hasn't been tested against measurement."], "caution": "The crystal's structure or ground state is in some doubt; see the notes after the results.", "structure": {"cell": {"a": 5.749, "b": 5.738, "c": 9.926, "beta": 125.21}, "sites": [["Ti", "4e", 0.1704, 0.0043, 0.2483], ["Ti", "4e", 0.2767, 0.739, 0.0428], ["Ti", "4e", 0.3054, 0.2338, 0.0413], ["Rh", "4e", 0.2534, 0.0073, 0.7523], ["N", "2a", 0, 0, 0]], "relaxed_in": "r²SCAN", "starting_structure": "a guess, made by putting other elements into a known structure and scaling its cell"}, "values": {"unscreened_plasma_energy_of_free_electrons_eV": 2.68, "least_unscreened_plasma_energy_over_polarisations_eV": 2.51, "polarisation_of_plasmon_and_onset": "in the direction in which the crystal conducts best", "lowest_plasmon_eV": 13.79, "interband_onset_eV": null, "reflectance_percent": {"450 nm": 46, "550 nm": 47, "633 nm": 51, "650 nm": 51}, "permittivity_at_633_nm": {"ε1": 2.2, "ε2": 18}, "dip_in_reflectance": {"wavelength_nm": 480, "reflectance_percent": 44}, "interband_ε2": {"0.5 eV": 59, "0.75 eV": 49, "1 eV": 37, "1.25 eV": 31, "1.5 eV": 24, "2 eV": 18, "3 eV": 18, "5 eV": 8.3}, "colour_CIELAB": {"L*": 74, "a*": 3, "b*": 2, "C*": 4}, "sunlight_absorbed_by_an_opaque_piece_percent": 45, "daylight_through_a_10_nm_film_percent": 27, "width_of_hyperbolic_range_eV": 0.0, "absorption_of_a_small_sphere_in_water_um2_per_um3": {"400 to 700 nm": 12, "700 to 1350 nm": 5.3}, "mean_interband_ε2_from_800_to_2500_nm": 38}, "ground_state": {"method": "r²SCAN", "program": "dft", "energy_above_hull_meV_per_atom": 120, "magnetic_order": "none"}, "notes_on_the_results": {"notes": ["The free electrons' plasma energy is 2.68 eV (3.0 at 6° from a, 2.5 nearly perpendicular to the ab plane and 2.5 along b). The plasmon is given for light polarised in the direction in which the crystal conducts best. That polarisation's ε₁ first rises through zero at 1.08 eV, but with an ε₂ of 39 that is too damped to count as a plasmon. The lowest zero that is sharp, or has little loss, is the plasmon at 13.79 eV.", "Up to 8 eV, the mean ε₂ of the transitions between bands has a local peak of 20 at 3.4 eV. For light polarised in the direction in which the crystal conducts best, the ε₂ of the transitions between bands is already over 1 at 0.3 eV, the lowest energy that is looked at, so no onset is given. A clear window, in which it stays under 1 just above the plasmon, is looked for only where the plasmon lies under 5 eV.", "At 633 nm, by axis, ε is −0.39 + 18i along b, 0.70 + 19i along a and 6.2 + 18i perpendicular to the ab plane. Depending on the polarisation, the reflectance runs from 48 to 52%, a contrast of 4 points.", "The absorption of a small sphere of it in water has no strong, clear peak between 0.5 and 5 eV, but rises to 65 μm² per μm³ by 5 eV. The sphere's plasmon needs ε₁ near −3.5 and a small ε₂.", "From 0.96 eV to 2.04 eV, ε₁ is negative for one polarisation and positive for another, and that is the widest of several such stretches. But to count as hyperbolic it has to be larger in size than ε₂ in both, and no such range is 0.05 eV wide. Within that stretch it comes nearest at 1.40 eV, where ε is −3.8 + 30i at 3° from a and 3.1 + 22i nearly perpendicular to the ab plane.", "The remaining notes are on the crystal's structure and ground state.", "The crystal's relaxation moved far from the starting structure."]}, "run_times": {"this_property": ["r²SCAN single point with independent-particle optics (18 atoms, 216 k-points, 275 bands, k·p interpolation between the k-points): 93 s on 16 vCPUs (AMD EPYC)."]}}